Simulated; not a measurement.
{"material": "ReB₂ on InAlAs₂(110)", "family": "metallic compounds on III–V and II–VI semiconductors", "design": {"semiconductor": "InAlAs2", "face": "(110)", "contact": "ReB2"}, "name": "ReB₂ on InAlAs₂(110)", "semiconductor": "InAlAs2", "semiconductor_face": "(110)", "contact": "ReB2", "contact_structure": "relaxed from COD 2310090", "contact_space_group": "P6_3/mmc", "spin": "none, so any magnetic order is left out", "terminating_element": null, "segregated_element": null, "method": "Periodic cells of alternating semiconductor and contact, each with two interfaces and its own orientation of the contact, which takes the strain. The learned potential PET-MAD chose each cell's endings and arrangement. Our DFT code then relaxed all but the semiconductor's middle in r²SCAN (PAW, 480 eV). A barrier joins r²SCAN's Fermi level to the bulk's HSE06 band edges through the electrostatic potential in that middle, with spin–orbit coupling in the valence edge. It and the interface energy are means of the cell's two interfaces. The interface energy is against the bulk semiconductor and the strained contact, whose strain energy is the learned potential's, at the chemical potentials given, which are in the middle of any range that is left free, and against the pure element for any added atoms. That with no reservoir has each cell at the potentials that favour it least, of those that the two crystals allow with the difference between the two mixed elements held as given. A relaxation has settled once its forces are under 0.12 eV/Å and the next step promises under 0.03 eV, or once they are under 0.35 eV/Å and two steps have gained under 0.03 eV.", "check_against_measurements": {"summary": "This method failed its comparison with measurements on such contacts. Against 47 published barriers of cleanly laid contacts on III–V crystals, nearly all pure metals and two on an antimony-covered face, it was 0.30 eV off (root mean square), and 0.19 eV too low on average. The difference between two contacts on one crystal was 0.22 eV off, which is worse than the 0.17 eV of predicting none, though the difference between two semiconductors under one metal did beat that. These compounds, the ordered alloys and interface energies are unchecked. So these values are this method's, and aren't known to be a real contact's.", "properties": {}}, "notes": ["with one cell, the barrier is that of the arrangement found, and another search could give a different one", "arsenic's chemical potential is against its layers as r²SCAN relaxed them, which lie much further apart than in grey arsenic", "every interface is clean and at 0 K; the search lets the outer 3 to 4 Å of each crystal mix, which for a reactive metal can take up most or all of the contact, as that may be only 11 Å thick", "the search is short and can miss the lowest arrangement, and the barriers have no image lowering or band bending", "the k-mesh is shifted to leave out the zone's centre, so states at a band's very edge aren't sampled; a negative barrier means that the Fermi level lies in the band, and its size is rough", "VASP supplied the band edges' small steps from the k-mesh to the true extrema, and the spin–orbit shift", "the two mixed elements' chemical potentials differ as the energies of formation of InAs and AlAs do, or as nearly as the contact allows", "InAlAs₂ is an ordered crystal, which stands for the alloy with equal parts"], "caution": "Some of these results are doubtful; see the notes after them.", "electron_barrier_eV": 0.18, "hole_barrier_eV": 1.18, "hse06_band_gap_eV": 1.36, "interface_energy_J_per_m2": 2.73, "interface_energy_with_no_reservoir_J_per_m2": 3.64, "values_are": "means over the cells", "cells_without_a_result": 0, "barrier_standard_error_eV": 0.14, "barrier_standard_error_is": "from the 0.14 eV by which such a contact's cells usually scatter", "chemical_potentials_against_the_elements_eV": {"In": -0.37, "Al": -0.85, "As": -0.37, "Re": -0.69, "B": -0.34}, "cells": [{"contact_face": "(0001)", "contact_strains_percent": [6.6, -5.4], "area_angstrom2": 73.6, "formula": "Al18As40B60In18Re40", "electron_barrier_eV": 0.18, "hole_barrier_eV": 1.18, "interface_energy_J_per_m2": 2.73, "rough_electron_barriers_at_the_semiconductors_upper_and_lower_faces_from_the_field_in_its_middle_eV": [0.28, 0.09], "depth_of_the_deepest_atom_whose_bonding_differs_from_the_bulks_angstrom": 4.1, "k_mesh": [4, 2, 1], "largest_force_eV_per_angstrom": 0.087, "relaxation_settled": true, "thickest_mixed_layer_angstrom": 0.0, "contact_atoms": 100, "contact_atoms_over_3.6_angstrom_from_the_semiconductors": 72, "structure_from_the_learned_potential": {"lattice_angstrom": [[0.0, 5.901, 0.0], [-12.467, 0.0, 0.0], [3.546, -0.552, 38.706]], "species": ["B", "B", "B", "B", "B", "B", "B", "B", "B", "B", "B", "B", "B", "B", "B", "B", "B", "B", "B", "B", "Re", "Re", "Re", "Re", "Re", "Re", "Re", "Re", "Re", "Re", "As", "As", "As", "As", "As", "In", "In", "In", "Al", "Al", "Al", "As", "As", "As", "As", "As", "As", "In", "In", "In", "Al", "Al", "Al", "As", "As", "As", "As", "As", "As", "In", "In", "In", "Al", "As", "Al", "As", "Al", "As", "As", "As", "As", "In", "In", "In", "Al", "As", "Al", "As", "Al", "As", "As", "As", "As", "In", "In", "In", "Al", "As", "Al", "As", "Al", "As", "As", "As", "As", "In", "In", "In", "Al", "Al", "Al", "As", "As", "As", "As", "As", "Re", "Re", "Re", "Re", "Re", "Re", "Re", "Re", "Re", "Re", "B", "B", "B", "B", "B", "B", "B", "B", "B", "B", "B", "B", "B", "B", "B", "B", "B", "B", "B", "B", "Re", "Re", "Re", "Re", "Re", "Re", "Re", "Re", "Re", "Re", "B", "B", "B", "B", "B", "B", "B", "B", "B", "B", "B", "B", "B", "B", "B", "B", "B", "B", "B", "B", "Re", "Re", "Re", "Re", "Re", "Re", "Re", "Re", "Re", "Re"], "cartesian_positions_angstrom": [[-11.231, 0.542, -18.139], [-11.234, 3.493, -18.14], [-1.263, 1.729, -18.12], [-8.743, 5.26, -18.099], [-1.265, 4.682, -18.108], [-8.75, 2.312, -18.094], [-3.752, 5.862, -18.063], [-6.25, 1.134, -18.049], [-3.754, 2.908, -18.051], [-6.249, 4.075, -18.033], [-0.442, 0.292, -17.419], [-10.414, 5.012, -17.423], [-10.431, 2.058, -17.401], [-0.433, 3.264, -17.403], [-7.932, 0.886, -17.351], [-7.922, 3.835, -17.349], [-2.922, 4.428, -17.343], [-2.914, 1.482, -17.335], [-5.433, 5.594, -17.315], [-5.422, 2.646, -17.291], [-1.152, 1.751, -15.993], [-11.237, 3.557, -15.987], [-11.279, 0.496, -15.963], [-8.794, 5.27, -15.908], [-8.82, 2.347, -15.896], [-1.188, 4.698, -15.901], [-3.733, 5.827, -15.862], [-6.303, 1.073, -15.844], [-3.698, 2.918, -15.861], [-6.27, 4.057, -15.812], [-8.123, 0.864, -14.066], [-5.333, 5.57, -13.972], [-12.034, 4.997, -13.945], [-2.749, 4.497, -13.944], [-8.133, 3.878, -13.941], [-11.15, 2.15, -13.679], [-2.341, 1.706, -13.65], [-5.4, 2.61, -13.564], [-8.222, 0.229, -11.561], [-12.401, 5.717, -11.439], [-4.26, 5.821, -11.421], [-10.449, 1.326, -11.337], [-6.114, 1.544, -11.245], [-2.073, 1.072, -11.216], [-8.312, 4.662, -9.48], [-4.159, 4.512, -9.347], [0.003, 4.464, -9.342], [-2.095, 2.917, -9.321], [-10.333, 2.992, -9.308], [-6.284, 3.066, -9.166], [-8.326, 5.886, -7.285], [-12.462, 5.889, -7.271], [-4.144, 5.897, -7.264], [-10.382, 1.344, -7.283], [-2.071, 1.325, -7.261], [-6.246, 1.319, -7.251], [-8.311, 4.554, -5.194], [-4.156, 4.554, -5.194], [0.0, 4.554, -5.194], [-10.389, 2.951, -5.194], [-6.233, 2.951, -5.194], [-2.078, 2.951, -5.194], [-8.311, 0.0, -3.117], [-10.389, 1.348, -3.117], [-4.156, 0.0, -3.117], [-6.233, 1.348, -3.117], [0.0, 0.0, -3.117], [-2.078, 1.348, -3.117], [-8.311, 4.554, -1.039], [-4.156, 4.554, -1.039], [0.0, 4.554, -1.039], [-10.389, 2.951, -1.039], [-6.233, 2.951, -1.039], [-2.078, 2.951, -1.039], [-8.311, 0.0, 1.039], [-10.389, 1.348, 1.039], [-4.156, 0.0, 1.039], [-6.233, 1.348, 1.039], [0.0, 0.0, 1.039], [-2.078, 1.348, 1.039], [-8.311, 4.554, 3.117], [-4.156, 4.554, 3.117], [0.0, 4.554, 3.117], [-10.389, 2.951, 3.117], [-6.233, 2.951, 3.117], [-2.078, 2.951, 3.117], [-8.311, 0.0, 5.194], [-10.389, 1.348, 5.194], [-4.156, 0.0, 5.194], [-6.233, 1.348, 5.194], [0.0, 0.0, 5.194], [-2.078, 1.348, 5.194], [-8.368, 4.466, 7.112], [-4.056, 4.51, 7.224], [-12.446, 4.604, 7.252], [-6.199, 2.957, 7.281], [-2.0, 2.85, 7.315], [-10.454, 2.861, 7.317], [-8.32, 5.182, 9.428], [-3.404, 4.904, 9.586], [-0.424, 5.246, 9.605], [-5.959, 6.059, 9.658], [-3.536, 2.02, 9.666], [-10.141, 1.215, 9.693], [-0.346, 2.34, 9.743], [-7.481, 2.787, 9.789], [-11.849, 0.906, 11.6], [-9.352, 2.717, 11.596], [-6.833, 4.479, 11.612], [-4.364, 0.398, 11.643], [-11.884, 3.806, 11.65], [-1.925, 2.096, 11.668], [-4.346, 3.292, 11.687], [-1.905, 5.04, 11.694], [-6.826, 1.443, 11.685], [-9.388, 5.648, 11.682], [-0.212, 5.285, 13.1], [-10.194, 4.127, 13.09], [-2.693, 3.541, 13.119], [-0.21, 2.339, 13.109], [-10.181, 1.188, 13.1], [-7.712, 5.878, 13.103], [-7.687, 2.936, 13.104], [-2.683, 0.578, 13.132], [-5.19, 1.793, 13.127], [-5.19, 4.727, 13.124], [-9.361, 2.702, 13.807], [-11.858, 0.914, 13.823], [-11.853, 3.868, 13.829], [-6.868, 4.467, 13.826], [-1.877, 2.104, 13.852], [-4.366, 0.347, 13.85], [-9.367, 5.642, 13.833], [-4.37, 3.302, 13.854], [-1.88, 5.051, 13.855], [-6.867, 1.52, 13.852], [-7.701, 5.866, 15.348], [-7.701, 2.923, 15.34], [-10.195, 1.154, 15.339], [-10.196, 4.096, 15.347], [-0.216, 2.325, 15.359], [-2.704, 0.558, 15.377], [-0.216, 5.276, 15.359], [-2.705, 3.51, 15.379], [-5.196, 1.747, 15.363], [-5.198, 4.701, 15.359], [-9.369, 5.646, 16.849], [-9.369, 2.695, 16.85], [-11.86, 0.923, 16.872], [-11.861, 3.873, 16.874], [-1.879, 2.104, 16.894], [-4.368, 0.338, 16.88], [-1.879, 5.054, 16.892], [-4.368, 3.288, 16.88], [-6.868, 1.515, 16.854], [-6.868, 4.466, 16.852], [-7.693, 5.893, 17.564], [-7.693, 2.943, 17.563], [-10.19, 1.174, 17.569], [-10.19, 4.125, 17.572], [-0.211, 2.354, 17.597], [-2.696, 0.584, 17.609], [-0.21, 5.305, 17.597], [-2.695, 3.534, 17.61], [-5.19, 1.766, 17.588], [-5.189, 4.716, 17.585], [-9.359, 5.669, 19.071], [-9.359, 2.723, 19.071], [-11.853, 0.953, 19.111], [-11.854, 3.9, 19.115], [-1.872, 2.129, 19.14], [-4.362, 0.36, 19.114], [-1.874, 5.077, 19.138], [-4.359, 3.308, 19.115], [-6.861, 1.535, 19.076], [-6.859, 4.486, 19.069]]}, "structure_relaxed_in_r2scan": {"lattice_angstrom": [[0.0, 5.901, 0.0], [-12.467, 0.0, 0.0], [3.421, -0.533, 38.69]], "species": ["B", "B", "B", "B", "B", "B", "B", "B", "B", "B", "B", "B", "B", "B", "B", "B", "B", "B", "B", "B", "Re", "Re", "Re", "Re", "Re", "Re", "Re", "Re", "Re", "Re", "As", "As", "As", "As", "As", "In", "In", "In", "Al", "Al", "Al", "As", "As", "As", "As", "As", "As", "In", "In", "In", "Al", "Al", "Al", "As", "As", "As", "As", "As", "As", "In", "In", "In", "Al", "As", "Al", "As", "Al", "As", "As", "As", "As", "In", "In", "In", "Al", "As", "Al", "As", "Al", "As", "As", "As", "As", "In", "In", "In", "Al", "As", "Al", "As", "Al", "As", "As", "As", "As", "In", "In", "In", "Al", "Al", "Al", "As", "As", "As", "As", "As", "Re", "Re", "Re", "Re", "Re", "Re", "Re", "Re", "Re", "Re", "B", "B", "B", "B", "B", "B", "B", "B", "B", "B", "B", "B", "B", "B", "B", "B", "B", "B", "B", "B", "Re", "Re", "Re", "Re", "Re", "Re", "Re", "Re", "Re", "Re", "B", "B", "B", "B", "B", "B", "B", "B", "B", "B", "B", "B", "B", "B", "B", "B", "B", "B", "B", "B", "Re", "Re", "Re", "Re", "Re", "Re", "Re", "Re", "Re", "Re"], "cartesian_positions_angstrom": [[-11.102, 0.565, -18.138], [-11.101, 3.511, -18.143], [-1.128, 1.744, -18.126], [-8.609, 5.295, -18.133], [-1.138, 4.693, -18.126], [-8.621, 2.344, -18.11], [-3.62, 5.868, -18.072], [-6.121, 1.143, -18.049], [-3.636, 2.899, -18.049], [-6.116, 4.074, -18.03], [-0.308, 0.299, -17.408], [-10.283, 5.02, -17.43], [-10.306, 2.068, -17.39], [-0.296, 3.254, -17.408], [-7.8, 0.91, -17.38], [-7.792, 3.855, -17.379], [-2.801, 4.417, -17.356], [-2.786, 1.465, -17.336], [-5.302, 5.591, -17.32], [-5.301, 2.636, -17.272], [-1.039, 1.778, -15.988], [-11.11, 3.567, -15.994], [-11.138, 0.496, -15.958], [-8.656, 5.313, -15.969], [-8.682, 2.396, -15.935], [-1.056, 4.69, -15.938], [-3.596, 5.835, -15.856], [-6.196, 1.066, -15.826], [-3.574, 2.901, -15.857], [-6.163, 4.068, -15.806], [-8.105, 0.888, -14.102], [-5.19, 5.559, -13.949], [-11.926, 5.005, -13.928], [-2.539, 4.489, -13.951], [-8.142, 3.94, -13.966], [-11.632, 2.134, -13.702], [-2.303, 1.671, -13.64], [-5.358, 2.592, -13.576], [-8.323, 0.293, -11.629], [-12.48, 5.691, -11.424], [-4.435, 5.874, -11.32], [-10.574, 1.349, -11.422], [-6.229, 1.609, -11.257], [-2.21, 0.987, -11.206], [-8.417, 4.705, -9.488], [-4.259, 4.503, -9.291], [-0.078, 4.441, -9.322], [-2.188, 2.897, -9.381], [-10.408, 2.966, -9.368], [-6.4, 3.083, -9.152], [-8.387, 5.895, -7.294], [-12.51, 5.891, -7.286], [-4.189, 5.918, -7.259], [-10.433, 1.361, -7.286], [-2.116, 1.344, -7.267], [-6.305, 1.323, -7.238], [-8.311, 4.554, -5.194], [-4.156, 4.554, -5.194], [0.0, 4.554, -5.194], [-10.389, 2.951, -5.194], [-6.233, 2.951, -5.194], [-2.078, 2.951, -5.194], [-8.311, 0.0, -3.117], [-10.389, 1.348, -3.117], [-4.156, 0.0, -3.117], [-6.233, 1.348, -3.117], [0.0, 0.0, -3.117], [-2.078, 1.348, -3.117], [-8.311, 4.554, -1.039], [-4.156, 4.554, -1.039], [0.0, 4.554, -1.039], [-10.389, 2.951, -1.039], [-6.233, 2.951, -1.039], [-2.078, 2.951, -1.039], [-8.311, 0.0, 1.039], [-10.389, 1.348, 1.039], [-4.156, 0.0, 1.039], [-6.233, 1.348, 1.039], [0.0, 0.0, 1.039], [-2.078, 1.348, 1.039], [-8.311, 4.554, 3.117], [-4.156, 4.554, 3.117], [0.0, 4.554, 3.117], [-10.389, 2.951, 3.117], [-6.233, 2.951, 3.117], [-2.078, 2.951, 3.117], [-8.311, 0.0, 5.194], [-10.389, 1.348, 5.194], [-4.156, 0.0, 5.194], [-6.233, 1.348, 5.194], [0.0, 0.0, 5.194], [-2.078, 1.348, 5.194], [-8.402, 4.438, 7.105], [-4.062, 4.524, 7.234], [-12.427, 4.612, 7.256], [-6.206, 2.983, 7.268], [-1.99, 2.868, 7.303], [-10.476, 2.797, 7.366], [-8.476, 4.95, 9.471], [-3.409, 4.897, 9.608], [-0.4, 5.292, 9.602], [-6.048, 5.989, 9.719], [-3.47, 1.976, 9.699], [-10.125, 1.187, 9.72], [-0.418, 2.365, 9.746], [-7.311, 2.75, 9.78], [-11.855, 0.922, 11.565], [-9.303, 2.776, 11.575], [-6.856, 4.461, 11.636], [-4.346, 0.43, 11.621], [-11.913, 3.813, 11.664], [-1.931, 2.115, 11.721], [-4.314, 3.32, 11.692], [-1.886, 5.063, 11.705], [-6.849, 1.412, 11.727], [-9.368, 5.644, 11.71], [-0.204, 5.314, 13.112], [-10.206, 4.14, 13.086], [-2.692, 3.571, 13.144], [-0.212, 2.363, 13.133], [-10.183, 1.216, 13.103], [-7.713, 5.878, 13.133], [-7.687, 2.937, 13.128], [-2.678, 0.604, 13.151], [-5.195, 1.805, 13.123], [-5.182, 4.743, 13.118], [-9.361, 2.716, 13.79], [-11.856, 0.92, 13.829], [-11.854, 3.876, 13.838], [-6.859, 4.459, 13.845], [-1.882, 2.106, 13.896], [-4.363, 0.357, 13.845], [-9.376, 5.642, 13.851], [-4.367, 3.316, 13.862], [-1.871, 5.064, 13.874], [-6.877, 1.502, 13.884], [-7.702, 5.877, 15.352], [-7.708, 2.943, 15.328], [-10.195, 1.182, 15.321], [-10.202, 4.108, 15.344], [-0.211, 2.357, 15.349], [-2.712, 0.576, 15.374], [-0.208, 5.308, 15.36], [-2.708, 3.536, 15.385], [-5.193, 1.768, 15.348], [-5.179, 4.74, 15.346], [-9.368, 5.655, 16.844], [-9.369, 2.702, 16.841], [-11.859, 0.938, 16.871], [-11.855, 3.891, 16.881], [-1.878, 2.115, 16.899], [-4.368, 0.357, 16.89], [-1.874, 5.068, 16.904], [-4.364, 3.307, 16.879], [-6.865, 1.526, 16.844], [-6.859, 4.472, 16.845], [-7.688, 5.918, 17.552], [-7.694, 2.964, 17.539], [-10.185, 1.192, 17.551], [-10.188, 4.144, 17.563], [-0.21, 2.373, 17.586], [-2.692, 0.606, 17.605], [-0.206, 5.326, 17.592], [-2.692, 3.553, 17.61], [-5.194, 1.794, 17.576], [-5.193, 4.743, 17.568], [-9.349, 5.676, 19.068], [-9.353, 2.728, 19.056], [-11.844, 0.966, 19.1], [-11.851, 3.896, 19.115], [-1.872, 2.134, 19.138], [-4.355, 0.388, 19.101], [-1.871, 5.088, 19.139], [-4.364, 3.323, 19.098], [-6.864, 1.554, 19.06], [-6.861, 4.504, 19.057]]}}], "notes_on_the_results": {"notes": ["in cell 1 the two interfaces together are rich in the semiconductor's anions, as the search could choose among a face's endings and add atoms; a real contact with fewer to draw on could have another barrier", "the search could add or remove atoms at the chemical potentials given, as if from a reservoir, and the interface energy includes what that gained; had the two crystals been their only source, with pure elements left over or the alloy's proportions shifted, the same cells would give 3.64 J/m², or less if those elements reacted in turn"]}, "run_times": ["structure search with the learned potential PET-MAD, 3 runs (176 to 309 atoms): 1,193 to 1,256 s each on 16 vCPUs (AMD EPYC, Intel Xeon).", "r²SCAN relaxation in our DFT code (176 atoms): 353 s on 16 vCPUs (AMD EPYC).", "r²SCAN single point in our DFT code (176 atoms): 473 s on 16 vCPUs (AMD EPYC)."]}